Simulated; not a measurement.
{"formula": "BiPdSbO6", "space_group": "P312", "property": "Seebeck coefficient against doping and temperature", "of": {"carriers": "electrons"}, "method": {"name": "Boltzmann equation at a constant relaxation time, on HSE06's bands with spin–orbit coupling, as our own script fitted them to its levels and r²SCAN's", "program": "The DFT code and BoltzTraP2 26.3.1", "known_error": "In our tests on 16 doped crystals with gaps under 1 eV in r²SCAN, it missed 66 measured coefficients by 20 μV/K in the median, and nine in ten by under 70."}, "notes": ["BoltzTraP2 interpolated the bands from 111 k-points that symmetry leaves distinct, and misses further points near the edges by about 2 meV.", "Each mass is that of one parabolic band with as many electrons and the same conductivity or Seebeck coefficient.", "The values without an axis are for grains of all orientations side by side.", "While one sign of carrier conducts, the coefficient depends on how the relaxation time changes with energy, and not on its length. The second set of values has scattering in proportion to the density of states, which in doped crystals missed measurements by more, nearly always falling short, and sometimes had the wrong sign.", "Doping only moves the Fermi level in the static crystal's bands, which is crude at 10²¹ per cm³. Phonon drag and polarons are left out, and whether the crystal can be so doped or so heated isn't calculated.", "The remaining notes are on the crystal's structure and ground state.", "In our tests on compounds of Rh, Ir, Pd, Pt or Au with oxygen or a halogen, the gap in r²SCAN was typically 30 to 50% narrower than HSE06's, which may itself be too wide.", "With spin–orbit coupling a gap in r²SCAN is usually too narrow, so it needn't be nearer the real one than the gap without."], "caution": "Some of these results are doubtful; see the notes after them.", "values": {"net_doping_per_cm3": [1e+18, 1e+19, 1e+20, 1e+21], "seebeck_coefficient_microvolt_per_K": {"300 K": [-399, -209, -67, null], "600 K": [-492, -296, -126, -62], "900 K": [-553, -357, -178, -89]}, "seebeck_coefficient_with_scattering_by_density_of_states_microvolt_per_K": {"300 K": [-347, -163, -37, null], "600 K": [-436, -242, -76, 16], "900 K": [-487, -291, -110, 12]}, "seebeck_coefficient_by_axis_microvolt_per_K": {"a": {"300 K": [-398, -208, -67, null], "600 K": [-491, -296, -125, -60], "900 K": [-552, -356, -177, -87]}, "c": {"300 K": [-399, -210, -68, null], "600 K": [-493, -298, -127, -65], "900 K": [-555, -359, -180, -93]}}, "conductivity_over_relaxation_time_1e18_per_ohm_m_s": {"300 K": [0.057, 0.56, 5.1, null], "600 K": [0.053, 0.53, 4.9, 33], "900 K": [0.049, 0.49, 4.6, 31]}, "conductivity_over_relaxation_time_by_axis_1e18_per_ohm_m_s": {"a": {"300 K": [0.057, 0.57, 5.1, null], "600 K": [0.053, 0.53, 4.9, 33], "900 K": [0.049, 0.49, 4.5, 31]}, "c": {"300 K": [0.056, 0.55, 5.1, null], "600 K": [0.053, 0.52, 4.9, 34], "900 K": [0.049, 0.49, 4.6, 33]}}, "undoped_seebeck_coefficient_microvolt_per_K": {"900 K": -322}, "undoped_seebeck_coefficient_with_scattering_by_density_of_states_microvolt_per_K": {"900 K": -642}, "undoped_seebeck_coefficient_by_axis_microvolt_per_K": {"a": {"900 K": -419}, "c": {"900 K": -157}}, "undoped_conductivity_over_relaxation_time_1e18_per_ohm_m_s": {"900 K": 0.00019}, "undoped_conductivity_over_relaxation_time_by_axis_1e18_per_ohm_m_s": {"a": {"900 K": 0.00018}, "c": {"900 K": 0.00022}}, "undoped_carriers_of_each_sign_per_cm3": {"900 K": 2700000000000000.0}, "fermi_level_above_the_conduction_band_bottom_eV": {"300 K": [-0.06, 0.01, 0.15, null], "600 K": [-0.17, -0.04, 0.13, 0.5], "900 K": [-0.3, -0.12, 0.1, 0.46]}, "conductivity_mass_in_electron_masses": {"300 K": [0.5, 0.5, 0.55, null], "600 K": [0.53, 0.54, 0.58, 0.85], "900 K": [0.58, 0.58, 0.62, 0.9]}, "seebeck_mass_in_electron_masses": {"300 K": [0.48, 0.48, 0.5, null], "600 K": [0.49, 0.49, 0.52, 1.1], "900 K": [0.53, 0.53, 0.57, 1.0]}, "highest_power_factor_over_relaxation_time_1e10_W_per_m_K2_s": {"300 K": 3.0, "600 K": 13, "900 K": 25}, "doping_at_that_power_factor_per_cm3": {"300 K": 9e+20, "600 K": 1e+21, "900 K": 1e+21}, "seebeck_coefficient_at_that_power_factor_microvolt_per_K": {"300 K": -30, "600 K": -62, "900 K": -89}, "with_a_coefficient_of_at_least_100_microvolt_per_K": {"highest_power_factor_over_relaxation_time_1e10_W_per_m_K2_s": {"300 K": 2.8, "600 K": 7.7, "900 K": 20}, "doping_at_that_power_factor_per_cm3": {"300 K": 3e+19, "600 K": 9e+19, "900 K": 6e+20}, "seebeck_coefficient_at_that_power_factor_microvolt_per_K": {"300 K": -134, "600 K": -133, "900 K": -100}}, "gap_of_these_bands_eV": 1.62}, "structure": {"cell": {"a": 5.238, "c": 4.995}, "sites": [["Bi", "1a", 0, 0, 0], ["Pd", "1d", "1/3", "2/3", 0.5], ["Sb", "1f", "2/3", "1/3", 0.5], ["O", "6l", -0.001, 0.364, 0.2809]], "relaxed_in": "r²SCAN", "starting_structure": "a calculated one, made by putting other elements into a structure from the Materials Project or the Crystallography Open Database and relaxing it with the learned potential PET-OMat"}, "ground_state": {"method": "r²SCAN", "program": "dft", "energy_above_hull_meV_per_atom": 0, "magnetic_order": "none"}, "notes_on_the_results": {"notes": ["The bands are r²SCAN's, corrected by a fit to HSE06's own levels at 55 k-points. Near the edges the fit misses a point that is left out of it by about 6 meV, on average.", "The bands have a gap of 1.62 eV, against a gap of 0.96 eV in r²SCAN with spin–orbit coupling.", "Within 0.3 eV of their bottom, the conduction bands have minima at a point near k = (0.33, 0.33, 0.36) (2 valleys, in one spin–orbit branch). Here k is in the reciprocal axes of the conventional cell. Valleys with a barrier of under 15 meV between them count as one. Where the coupling parts the spins, a valley that is named for a point may lie beside it.", "The undoped values hang on the gap, and the coefficient above all on the assumption that electrons and holes have the same relaxation time. At 900 K they hold only for a perfect crystal, since a real one's defects can outnumber so few carriers. At 900 K the coefficient can be tens of μV/K off, since the sums count no state over 18 kT from the Fermi level. At 300 and 600 K the gap is too wide for the sums to give them.", "A null Seebeck coefficient at one doping is where the Fermi level would lie over 0.5 eV beyond the gap, which wasn't calculated.", "The highest power factor is sought among the dopings of 10¹⁷ to 10²¹ per cm³ that give the coefficient the carriers' own sign, and leave the Fermi level within 0.5 eV of the gap. At 300, 600 and 900 K it is still rising at one of those limits. At 300, 600 and 900 K its coefficient is under 100 μV/K in size, so the carriers' own conduction of heat would leave a poor thermoelectric."]}, "run_times": {"this_property": ["r²SCAN+SOC single point with band energies, 3 runs (9 atoms, 96 k-points): from 16 s (bands at 25 k-points) to 32 s (bands at 139 k-points) on 16 vCPUs (Intel Xeon), summing to 66 s.", "r²SCAN+SOC single point with band energies, 2 runs (9 atoms, 96 k-points): 19 s (bands at 3 k-points) and 27 s (bands at 13 k-points) on 4 vCPUs (Intel Xeon).", "Gaussian-process model of a hybrid's correction to the bands, 4 runs: 1 to 2 s each on 4 vCPUs (AMD EPYC), summing to 6 s.", "HSE06+SOC single point with band energies, 3 runs (9 atoms, 4×4×4 k-mesh, light settings): from 2.4 min (bands at 12 k-points) to 5.0 min (bands at 18 k-points) on 16 vCPUs (Intel Xeon), summing to 10 min.", "BoltzTraP2, band interpolation and Boltzmann transport (9 atoms, 10 bands, 111 irreducible k-points): 7 s on 4 vCPUs (AMD EPYC).", "BoltzTraP2, band interpolation and search for valleys (9 atoms, 10 bands, 111 irreducible k-points): 3 s on 4 vCPUs (AMD EPYC).", "Together these used 3.2 vCPU-hours."]}}